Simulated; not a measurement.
{"formula": "YSc5N6", "space_group": "C2/m", "property": "point defect", "of": {"defect": "interstitial Y"}, "method": {"name": "r²SCAN supercell at one k-point, searched from several starting structures in PBEsol, corrected for its size, and set against HSE06's band edges", "program": "VASP 6.6.1, with our DFT code for the band edges and the permittivity, and pydefect 0.10.1 for the correction"}, "notes": ["Charges from +3 to +1 were calculated, in a supercell of 72 atoms whose images lie 9.7 Å apart. There, at one mean-value k-point, away from Γ, VASP relaxed six defect structures with PBEsol, and then, with r²SCAN, the best at each charge that the defect held. A relaxation stops, often at its first step in the second functional, once it is predicted to gain under 4 meV more in the first or 8 meV in the second, and that gain is counted. One that runs out of steps may have up to 50 meV left. The size correction (after Kumagai and Oba) uses a static permittivity of 61 to 68 by axis.", "N₂ is taken as no richer than at 1000 K and 1 bar, and all else is at 0 K.", "Only its likeliest places were calculated, so a lower one may have been missed. Only the nearest neighbours are listed, so longer bonds may be left out."], "caution": "Some of these results are doubtful; see the notes after them.", "values": {"host_band_gap_eV": 0.95, "stable_charges": [3, 2, 1, 0], "further_charges_may_be_stable": true, "transition_levels": [{"charges": "+3/+2", "above_valence_band_eV": 0.95, "below_conduction_band_eV": 0.01, "kind": "shallow donor"}, {"charges": "+2/+1", "above_valence_band_eV": 0.95, "below_conduction_band_eV": 0.0, "kind": "shallow donor"}, {"charges": "+1/0", "above_valence_band_eV": 0.95, "below_conduction_band_eV": 0.0, "kind": "shallow donor"}], "formation_energy_with_fermi_level_at_valence_band_top_eV": {"+3": 4.92, "+2": 5.87, "+1": 6.82, "0": 7.77}, "formation_energy_with_fermi_level_in_mid_gap_eV": 6.35, "growth_for_these_energies": {"favours_the_defect": "most", "chemical_potentials_from_elements_at_0_K_eV": {"Y": 0.0}, "in_equilibrium_with": ["the phases into which the crystal would decompose, in its place", "elemental Y"]}, "opposite_growth": {"chemical_potentials_from_elements_at_0_K_eV": {"Y": -2.89}, "in_equilibrium_with": ["the phases into which the crystal would decompose, in its place", "N₂ gas at 1000 K and 1 bar", "solid YN from the Materials Project"], "adds_to_formation_energy_eV": 2.89}}, "structure": {"cell": {"a": 5.6, "b": 9.701, "c": 5.595, "beta": 109.46}, "sites": [["Y", "2a", 0, 0, 0], ["Sc", "2d", 0, 0.5, 0.5], ["Sc", "4g", 0, 0.3337, 0], ["Sc", "4h", 0, 0.1689, 0.5], ["N", "4i", 0.2582, 0, 0.7446], ["N", "8j", 0.2434, 0.3284, 0.7453]], "relaxed_in": "r²SCAN", "starting_structure": "a calculated one from the Alexandria database"}, "ground_state": {"method": "r²SCAN", "program": "our DFT code", "energy_above_hull_meV_per_atom": 39, "magnetic_order": "none"}, "notes_on_the_results": {"notes": ["Aligned by the mean electrostatic potential, HSE06's valence-band top lies 0.40 eV below r²SCAN's, and its conduction-band bottom 0.18 eV above r²SCAN's, whose gap is 0.37 eV with the supercell's settings. Unless it is said below, a deep level stays put while those edges move, so its depth changes by that edge's shift.", "The level (+3/+2) is shallow: no deeper state of its electron was found by a search that began in PBEsol, and a hydrogen-like model with a calculated band mass of 0.25 free-electron masses binds it by under 0.01 eV. The level (+2/+1) is shallow: no deeper state of its electron was found by a search that began in PBEsol, and a hydrogen-like model with a calculated band mass of 0.25 free-electron masses binds it by under 0.01 eV. The level (+1/0) is shallow: no supercell had that charge, and a hydrogen-like model with a calculated band mass of 0.25 free-electron masses binds it by under 0.01 eV.", "At a charge of +3, it has 4 N at 2.08 to 2.11 Å and 4 Sc at 2.44 to 2.48 Å.", "These energies put the crystal 39 meV per atom above its competing phases of other formulas, so it is taken as level with them, which narrows the chemical potentials' range or fixes them.", "No run was made at a charge of 0, so a deeper state there isn't ruled out. No run was made at a negative charge, since the search stops where PBEsol shows no level of the defect's own for more electrons, so such a state isn't ruled out.", "The remaining notes are on the crystal's structure and ground state.", "In r²SCAN, a gap as narrow as this crystal's is often half the real one, or less."], "on_the_method": {"known_error": "This sort of defect wasn't checked systematically, but donors' levels deeper than 0.1 eV were 0.4 eV from measured ones on average, and anion vacancies' 0.6 eV; formation energies were 0.5 eV off for Schottky and Frenkel pairs, nearly all in halides, and a like calculation of neutral oxygen vacancies was 0.8 eV off."}}, "run_times": {"this_property": ["Our DFT code, r²SCAN single point (12 atoms, 4×4×4 k-mesh): 7 s on 4 vCPUs (Intel Xeon 6975P-C).", "Our DFT code, HSE06 single point with band energies (12 atoms, 5×5×5 k-mesh, bands at 2 k-points): 1.9 min on 16 vCPUs (Intel Xeon).", "Our DFT code, r²SCAN single point with band energies (12 atoms, 135 k-points, bands at 4 k-points): 12 s on 4 vCPUs (Intel Xeon 6975P-C).", "Our DFT code, r²SCAN DFPT Γ-point phonons, permittivity and Born charges with their ground state (12 atoms, 180 k-points, 8×8×8 k-mesh for the density and further k-points of its own for the field's response): 1.9 min on 16 vCPUs (AMD EPYC).", "pydefect, finite-size charge corrections, 7 runs: 1 to 3 s each on 4 vCPUs (AMD EPYC), summing to 15 s.", "Its runs, timed or not, include those on the perfect crystal, and any on an element, but not those behind its hull of competing phases."]}}